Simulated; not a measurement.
{"formula": "SrCuO2", "space_group": "P4/mmm", "property": "electronic permittivity and Born charges", "method": {"name": "HSE06 perturbation theory, with the ions held, on the structure from r²SCAN, in its magnetic order", "program": "dft", "known_error": "In our tests of HSE06 on 15 magnetic insulators, beside four in which it gave no value or didn't finish, the electronic permittivity was typically 6% from the measured one, and no crystal's mean error was much over 10%, except in two compounds of Eu, whose values were 20 and 51% too high."}, "notes": ["HSE06, or a U, can also open a gap in a crystal that is really a metal, and an insulator's response then doesn't apply to it.", "The indices and the reflectance, at normal incidence, hold well below the gap and above the vibrations, and the polarisability is by Clausius and Mossotti's relation. A single permittivity is a mean over directions, and the single index and the reflectance follow from the mean electronic permittivity. The principal indices are listed lowest first, and the birefringence is their spread.", "Tensors have x along a and y in the plane of a and b, and a Born tensor is that of the atom at its site's listed position, with a row for each direction of the field.", "The structure's stability wasn't tested in HSE06.", "The remaining notes are on the crystal's structure and ground state.", "Without a U, r²SCAN can turn an insulating oxide or halide with moments into a metal.", "r²SCAN can give a metal moments that are too large, or that the real one lacks, and can choose the wrong order."], "caution": "Some of these results are doubtful; see the notes after them.", "values": {"electronic_permittivity": 4.9, "refractive_index": 2.21, "principal_refractive_indices": [1.906, 2.353, 2.353], "birefringence": 0.447, "reflectance_below_the_gap": 0.143, "electronic_polarisability_Å3_per_formula_unit": 7.1, "electronic_permittivity_tensor": [[5.54, 0, 0], [0, 5.54, 0], [0, 0, 3.63]], "born_charges_e": [{"site": "Sr", "mean": 2.48, "tensor": [[2.25, 0, 0], [0, 2.25, 0], [0, 0, 2.93]]}, {"site": "Cu", "mean": 1.95, "tensor": [[2.75, 0, 0], [0, 2.75, 0], [0, 0, 0.35]]}, {"site": "O", "mean": -2.21, "tensor": [[-3.21, 0, 0], [0, -1.79, 0], [0, 0, -1.64]]}]}, "structure": {"cell": {"a": 3.907, "c": 3.448}, "sites": [["Sr", "1a", 0, 0, 0], ["Cu", "1d", 0.5, 0.5, 0.5], ["O", "2e", 0, 0.5, 0.5]], "relaxed_in": "r²SCAN", "starting_structure": "a calculated one from the Open Quantum Materials Database"}, "ground_state": {"method": "r²SCAN", "program": "dft", "energy_above_hull_meV_per_atom": 9, "magnetic_order": "antiferromagnetic"}, "notes_on_the_results": {"notes": ["The crystal has no gap in r²SCAN, and a separate run found one of 2.06 eV in HSE06.", "Where the gap without exact exchange is narrow or closed, as it is here, HSE06's electronic permittivity can be far off.", "The remaining notes are on the crystal's structure and ground state.", "The crystal lies 9 meV per atom above another structure of this formula, one from the Materials Project in space group Cmcm."]}, "run_times": {"this_property": ["HSE06 single point (16 atoms, 36 k-points, spin-polarised): 67 s on 16 vCPUs (AMD EPYC).", "HSE06 DFPT permittivity and Born charges with their ground state (16 atoms, 36 k-points, spin-polarised): 19 min on 16 vCPUs (AMD EPYC).", "Together these used 5.4 vCPU-hours."]}}